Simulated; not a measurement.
{"formula": "LiCuCO3", "space_group": "P2_1/c", "property": "point defect", "of": {"defect": "Mg on Cu's site"}, "method": {"name": "HSE06 supercell at one k-point, with the atoms held where r²SCAN left them after a search in PBEsol, and corrected for its size", "program": "VASP 6.6.1, with our DFT code for the band gap and the permittivities, and pydefect 0.10.1 for the correction"}, "notes": ["Charges from +1 to −1 were calculated, in a supercell of 144 atoms whose images lie 9.3 Å apart. There, at one mean-value k-point, away from Γ, VASP relaxed twelve defect structures with PBEsol, and then, with r²SCAN, the best at each charge that the defect held. A relaxation stops, often at its first step in the second functional, once it is predicted to gain under 4 meV more in the first or 8 meV in the second, and that gain is counted. One that runs out of steps may have up to 50 meV left. The size correction (after Kumagai and Oba) uses a static permittivity of 6.3 to 9.9 by axis.", "This Mg has its usual valence at a charge of +1, so at −1 the last electrons may be trapped on the host's atoms beside it, or lie in its own 3s shell. Only the nearest neighbours are listed, so longer bonds may be left out.", "The remaining notes are on the crystal's structure and ground state.", "r²SCAN binds monovalent Cu in oxides too weakly against divalent Cu and the metal, by about 0.1 eV for each Cu atom in our test against measurement. So it makes Cu₂O unstable against CuO and Cu, though the real one is stable.", "r²SCAN puts Cu's and Ag's filled d levels too high, so such a compound's gap is typically 0.8 to 1.5 eV too narrow, and can close."], "caution": "Some of these results are doubtful; see the notes after them.", "structure": {"cell": {"a": 4.636, "b": 3.035, "c": 16.637, "beta": 95.21}, "sites": [["Li", "4e", 0.1754, 0.2492, 0.0609], ["Cu", "4e", 0.2976, 0.67, 0.7225], ["C", "4e", 0.2844, 0.17, 0.3831], ["O", "4e", 0.142, -0.0033, 0.3202], ["O", "4e", 0.1524, 0.2425, 0.445], ["O", "4e", 0.4417, 0.7386, 0.6177]], "relaxed_in": "r²SCAN", "starting_structure": "a calculated one from the Alexandria database"}, "values": {"host_band_gap_eV": 3.56, "stable_charges": [1, -1], "transition_levels": [{"charges": "+1/-1", "above_valence_band_eV": 2.14, "below_conduction_band_eV": 1.42}]}, "ground_state": {"method": "r²SCAN", "program": "our DFT code", "energy_above_hull_meV_per_atom": 35, "magnetic_order": "none"}, "notes_on_the_results": {"notes": ["VASP then ran HSE06 on three of the defect's structures and on the perfect cell, with the atoms held. Those are the states that were stable in r²SCAN or might become so, and the hybrid hasn't tested any other charge. The valence-band top is the perfect cell's highest level, moved by r²SCAN's step from its k-point to the true top, and the gap of 3.6 eV is HSE06's by our DFT code.", "As the Fermi level rises through the gap, the defect's charge goes from +1 to −1. (+1/−1) lies 2.14 eV above the valence-band top and 1.42 eV below the conduction-band bottom. It takes more than one electron at once (negative U), and there the charge 0 lies 0.15 eV higher.", "Counting from the valence-band top, the study from r²SCAN's energies, in the same gap, has (+1/−1) at 2.18 eV.", "At a charge of +1, it has 4 O at 1.92 to 2.20 Å, where Cu had 2 O at 1.91 to 1.93 Å, and lies 0.5 Å off the site. At a charge of −1, it has 4 O at 2.02 to 2.05 Å, where Cu had 2 O at 1.91 to 1.93 Å, and lies 0.8 Å off the site, and one Cu atom has moved 0.9 Å away from the defect's site.", "HSE06 often makes so wide a gap too narrow, by a few tenths of an eV or, in the widest, by over 2 eV, so levels may lie further from one edge or both than is given, and one just inside the true gap may be missed.", "The remaining notes are on the crystal's structure and ground state.", "Learned potentials relaxed some other structures of this formula and put them higher, and DFT didn't calculate them, so one may still be lower."], "on_the_method": {"known_error": "Twenty donors' levels were 0.13 eV from measured ones on average, but the eight deeper than 0.1 eV were 0.3 off and the worst 1.2."}}, "run_times": {"this_property": ["Our DFT code, r²SCAN single point (24 atoms, 40 k-points): 17 s on 4 vCPUs (Intel Xeon).", "Our DFT code, HSE06 single point with band energies (24 atoms, 50 k-points, bands at 1 k-point): 60 s on 16 vCPUs (AMD EPYC).", "Our DFT code, r²SCAN single point with band energies (24 atoms, 100 k-points, bands at 4 k-points): 6 s on 16 vCPUs (AMD EPYC).", "Our DFT code, r²SCAN DFPT Γ-point phonons, permittivity and Born charges with their ground state (24 atoms, 70 k-points, further k-points of its own for the field's response): 49 s on 16 vCPUs (AMD EPYC).", "pydefect, finite-size charge corrections, 12 runs: 2 to 5 s each on 4 vCPUs (AMD EPYC), summing to 43 s.", "Its runs, timed or not, include those on the perfect crystal, and the semilocal search for the defect's structures."]}}